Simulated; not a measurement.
{"formula": "Ba5Ga2Al3Ge", "space_group": "P-6m2", "property": "relaxed structure and formation energy", "method": {"name": "r²SCAN", "program": "dft", "known_error": "On alloys and other crystals with few anions or none in our tests, it missed measured formation enthalpies by 0.05 eV per atom and volumes by 1.5% on average. Its competing phases and elements may have used one too. Put on one zero, their energies agreed within 0.13 meV per atom in nine of ten, but about one magnetic run in fifty ended in another state."}, "notes": ["A learned potential took the relaxation's first steps, and DFT finished it. No distortion of lower symmetry was looked for, except any that an order of spins or orbitals brings, so the crystal may be unstable against one.", "The hull is built from a list of measured and predicted phases of these elements, in the same method. Most of those were relaxed by a learned potential and then loosely by DFT, which in a few left the potential's cell as it was.", "The states at the Fermi level are averaged over about 0.1 eV.", "A label such as Ba1 counts that element's sites, in the structure's order.", "Our list of phases has no other structure of this formula, so none was compared."], "values": {"formation_energy_eV_per_atom": -0.489, "energy_above_hull_meV_per_atom": 0, "cohesive_energy_eV_per_atom": 3.26, "band_gap_eV": 0.0, "states_at_fermi_level_per_eV_per_atom": 0.24, "unenhanced_sommerfeld_coefficient_mJ_per_K2_per_mol_of_atoms": 0.57, "density_g_per_cm3": 4.85, "volume_Å3_per_atom": 30.47, "magnetic_order": "none", "dimensions_of_bonding": 3, "is_polar": false, "nearest_neighbours_Å": {"Ga–Al": 2.67, "Ba–Ga": 3.41, "Ba–Ge": 3.41, "Ba–Ba": 3.67}, "neighbours": {"Ba1": "3 Ge at 3.41 Å, 2 Ga at 3.55 Å and 6 Ba at 4.06 Å", "Ba2": "3 Ga at 3.41 Å, 1 Ge at 3.54 Å, 6 Al at 3.57 Å and 4 Ba (3 at 3.67 and 1 at 4.00 Å)", "Ba3": "7 Ba (3 at 3.67, 3 at 4.06 and 1 at 4.40 Å), 3 Ga at 3.67 Å, 3 Al at 3.72 Å and 3 Ge at 4.06 Å", "Ga": "3 Al at 2.67 Å and 7 Ba (3 at 3.41, 1 at 3.55 and 3 at 3.67 Å)", "Al": "2 Ga at 2.67 Å, 4 Al (2 at 2.83 and 2 at 3.08 Å) and 6 Ba (4 at 3.57 and 2 at 3.72 Å) [icosahedron]", "Ge": "11 Ba (3 at 3.41, 2 at 3.54 and 6 at 4.06 Å)"}, "shortest_distances_of_other_pairs_Å": {"Ga–Ga": 3.98}, "lowest_mixture_of_other_formulas": [{"formula": "Ba3Ga2Al3", "space_group": "P6_3/mmc", "share_of_atoms": 0.727, "formation_energy_eV_per_atom": -0.426, "structure_is_from": "the Materials Project"}, {"formula": "Ba2Ge", "space_group": "Pnma", "share_of_atoms": 0.273, "formation_energy_eV_per_atom": -0.64, "structure_is_from": "the Materials Project"}], "energy_above_that_mixture_meV_per_atom": -5}, "structure": {"cell": {"a": 5.911, "c": 11.076}, "sites": [["Ba", "1a", 0, 0, 0], ["Ba", "2h", "1/3", "2/3", 0.3196], ["Ba", "2i", "2/3", "1/3", 0.1985], ["Ga", "2g", 0, 0, 0.3205], ["Al", "3k", 0.8262, 0.1738, 0.5], ["Ge", "1c", "1/3", "2/3", 0]], "relaxed_in": "r²SCAN", "before_relaxation": {"source": "a calculated one from the Open Quantum Materials Database", "space_group": "P-6m2", "cell": {"a": 5.988, "c": 11.031}, "sites": [["Ba", "1a", 0, 0, 0], ["Ba", "2h", "1/3", "2/3", 0.3225], ["Ba", "2i", "2/3", "1/3", 0.1989], ["Ga", "2g", 0, 0, 0.3201], ["Al", "3k", 0.824, 0.176, 0.5], ["Ge", "1c", "1/3", "2/3", 0]]}}, "notes_on_the_results": {"notes": ["The formation energy is relative to bcc Ba, α-Ga, fcc Al and diamond Ge.", "The relaxed crystal is itself among the listed phases, one from OQMD.", "No moments survive from a start with parallel spins."]}, "run_times": {"relaxation_and_ground_state": ["The learned potential PET-MAD, first guess at the structure, which DFT may not use (11 atoms): 9 s on 4 vCPUs (AMD EPYC).", "r²SCAN single point, 4 runs (11 atoms): from 13 s (144 k-points, light settings) to 25 s (144 k-points, spin-polarised, light settings) on 4 vCPUs (AMD EPYC), summing to 87 s.", "r²SCAN relaxation (11 atoms, 196 k-points, 5 steps): 16 s on 16 vCPUs (AMD EPYC).", "r²SCAN single point with band energies (11 atoms, 196 k-points, bands at 84 k-points): 17 s on 16 vCPUs (AMD EPYC).", "Together these used 15 vCPU-minutes."]}}